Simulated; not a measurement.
{"formula": "Sc7Ga2Te2", "space_group": "Imm2", "property": "pair of antisites", "of": {"defect": "Ga and Te on each other's sites", "charge": 0}, "method": {"name": "r²SCAN supercell, relaxed in a fixed cell", "program": "dft", "known_error": "It wasn't checked against measurement; in our tests larger cells changed it by up to 0.52 eV, and may change it by more where the two atoms aren't neighbours or leave their sites."}, "notes": ["Two nearby atoms of unlike elements, from among Ga, Sc and Te, were exchanged in an antiferromagnetic supercell of 66 atoms that repeats every 10.2 Å, and all atoms were relaxed in the fixed cell.", "An element's sites are numbered in the order in which the structure lists them.", "The values leave out spin–orbit coupling."], "caution": "The crystal's structure or ground state is in some doubt; see the notes after the results.", "structure": {"cell": {"a": 4.068, "b": 13.849, "c": 8.897}, "sites": [["Sc", "2a", 0, 0, 0], ["Sc", "4d", 0, 0.1316, 0.4001], ["Sc", "4d", 0, 0.315, 0.6136], ["Sc", "4d", 0, 0.3531, 0.2472], ["Ga", "4d", 0, 0.2314, 0.9227], ["Te", "2a", 0, 0, 0.6576], ["Te", "2b", 0, 0.5, 0.7593]], "relaxed_in": "r²SCAN", "starting_structure": "a calculated one from the Alexandria database"}, "values": {"energy_to_exchange_two_nearby_atoms_eV": 0.72}, "ground_state": {"method": "r²SCAN", "program": "dft", "energy_above_hull_meV_per_atom": 18, "magnetic_order": "antiferromagnetic"}, "notes_on_the_results": {"notes": ["The cheapest pair is Ga–Te2 (3.99 Å), whose exchange takes 0.72 eV.", "The mean distance to the atoms that were nearest to each site goes from 2.81 to 2.92 Å with Te on Ga's site (7 Sc, which end at 2.85 to 3.05 Å) and from 2.99 to 2.88 Å with Ga on Te2's site (8 Sc, which end at 2.73 to 2.94 Å).", "It has a net moment of 0.57 μB.", "A learned potential (PET-OMat) gave DFT its first guesses, and found no other low minimum by pushing the atoms around this pair, leaving aside any in which it goes back. Also relaxed: Ga–Te2 (4.00 Å), 0.08 eV higher; Ga–Te1 (3.98 Å), 0.43 eV higher; another Ga–Te1 (3.98 Å), 0.45 eV higher. Part of that comparison is only on the relaxation's coarser k-points. Further pairs were relaxed only with that potential, which puts Ga–Sc3 (2.72 Å), Ga–Sc3 (2.73 Å), Ga–Sc3 (2.99 Å) and 31 more higher, though it can misrank them.", "The remaining notes are on the crystal's structure and ground state.", "DFT often gives a metal weak moments that the real one lacks, so this one's may not be real."]}, "run_times": {"this_property": ["The learned potential PET-OMat, relaxations of a supercell with an antisite pair (66 atoms, 38 defect positions): 82 s on 16 vCPUs (AMD EPYC).", "r²SCAN relaxation in a fixed cell, 5 runs (66 atoms, 15 k-points, spin-polarised): from 6.1 min (4 steps) to 17 min (7 steps) on 16 vCPUs (AMD EPYC), summing to 45 min.", "r²SCAN single point, 4 runs (spin-polarised): from 52 s (22 atoms, 45 k-points) to 34 min (66 atoms, 120 k-points) on 16 vCPUs (AMD EPYC), summing to 68 min.", "Together these used 30 vCPU-hours.", "Its runs, timed or not, include those on the perfect crystal."]}}